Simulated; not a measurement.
{"formula": "LaPd6In6", "space_group": "Immm", "property": "plasma frequency and Fermi velocity", "method": {"name": "r²SCAN", "program": "The DFT code and BoltzTraP2 26.3.1", "known_error": "In our tests on 28 metals, its plasma frequencies missed the measured ones by 13% in the median and were mostly too high, most of all in the magnets Fe and FeSn, at 1.7 and 2.6 times the measured."}, "notes": ["BoltzTraP2 interpolated the bands from 16979 irreducible k-points. The sums over the Fermi surface are at 300 K, without spin–orbit coupling. The plasma frequency is Drude's, unscreened. All electrons are taken to have one mean free path λ, which isn't calculated. Correlations that make electrons heavier are left out."], "structure": {"cell": {"a": 5.614, "b": 9.189, "c": 9.773}, "sites": [["La", "2a", 0, 0, 0], ["Pd", "4h", 0, 0.2627, 0.5], ["Pd", "8k", 0.25, 0.25, 0.25], ["In", "4g", 0, 0.3411, 0], ["In", "4i", 0, 0, 0.344], ["In", "4j", 0.5, 0, 0.1832]], "relaxed_in": "r²SCAN", "starting_structure": "a calculated one from the Alexandria database"}, "values": {"plasma_frequency_eV": 3.37, "rms_fermi_velocity_1e5_m_per_s": 3.69, "resistivity_times_mean_free_path_1e-16_ohm_m2": 18.5, "lowest_plasma_frequency_eV": 2.76, "highest_plasma_frequency_eV": 4.23, "resistivity_times_mean_free_path_along_best_axis_1e-16_ohm_m2": 13.9, "resistivity_times_mean_free_path_along_worst_axis_1e-16_ohm_m2": 22.4}, "ground_state": {"method": "r²SCAN", "program": "dft", "energy_above_hull_meV_per_atom": 54, "magnetic_order": "none"}, "notes_on_the_results": {"notes": ["The plasma frequency is 4.23 eV along b, 2.93 along a and 2.76 along c, with a root mean square of 3.37. On their own k-mesh, these sums have 0.62 states per eV and atom at the Fermi level.", "The resistivity times λ is 13.9 × 10⁻¹⁶ Ω m² along b, 22.1 along a and 22.4 along c, with a harmonic mean of 18.5."]}, "run_times": {"this_property": ["r²SCAN single point with band energies, 38 runs (13 atoms, 180 k-points): from 11 s (bands at 59 k-points) to 2.2 min (bands at 1,061 k-points) on 16 vCPUs, summing to 29 min.", "BoltzTraP2, band interpolation and Boltzmann transport, 5 runs (13 atoms, 6 bands): from 3 s (59 irreducible k-points) to 39 s (2,702 irreducible k-points) on 4 vCPUs (Intel Xeon), summing to 60 s.", "BoltzTraP2, band interpolation and Boltzmann transport, 2 runs (13 atoms, 6 bands): 5.4 min (8,092 irreducible k-points) and 20 min (16,979 irreducible k-points) on 32 vCPUs.", "Together these used 21 vCPU-hours."]}}